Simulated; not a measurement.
{"formula": "Be2Si2As3P", "space_group": "C2", "property": "point defect", "of": {"defect": "P on As's site", "site": ["As", "4c", 0.25, 0.2577, 0.7682]}, "method": {"name": "r²SCAN supercell at one k-point, searched from several starting structures in PBEsol, corrected for its size, and set against HSE06's band edges", "program": "VASP 6.6.1, with our DFT code for the band edges and the permittivity, and pydefect 0.10.1 for the correction", "known_error": "This sort of defect wasn't checked systematically, but donors' levels deeper than 0.1 eV were 0.4 eV from measured ones on average, and anion vacancies' 0.6 eV; formation energies were 0.5 eV off for Schottky and Frenkel pairs, nearly all in halides, and a like calculation of neutral oxygen vacancies was 0.8 eV off."}, "notes": ["An electron that might trap itself beside it wasn't sought. Only the nearest neighbours are listed, so longer bonds may be left out.", "The remaining notes are on the crystal's structure and ground state.", "The gap in r²SCAN is typically 20 to 30% too narrow, by our tests."], "structure": {"cell": {"a": 11.766, "b": 5.283, "c": 5.275, "beta": 116.52}, "sites": [["Be", "4c", 0.1219, 0, 0.8638], ["Si", "4c", 0.1232, 0.5138, 0.379], ["As", "2a", 0, 0.2419, 0], ["As", "4c", 0.25, 0.2577, 0.7682], ["P", "2b", 0, 0.7697, 0.5]], "relaxed_in": "r²SCAN", "starting_structure": "a calculated one from the Open Quantum Materials Database"}, "values": {"host_band_gap_eV": 1.6, "stable_charges": [0], "transition_levels": [], "formation_energy_with_fermi_level_at_valence_band_top_eV": {"0": 0.03}, "formation_energy_with_fermi_level_in_mid_gap_eV": 0.03, "growth_for_these_energies": {"favours_the_defect": "most", "chemical_potentials_from_elements_at_0_K_eV": {"P": -0.31, "As": 0.0}, "in_equilibrium_with": ["solid BeSiAs₂ from the Materials Project", "solid BeSiP₂ from the Materials Project"]}}, "ground_state": {"method": "r²SCAN", "program": "our DFT code", "energy_above_hull_meV_per_atom": 4, "magnetic_order": "none"}, "notes_on_the_results": {"notes": ["Charges from +2 to −2 were calculated, in a supercell of 48 atoms whose images lie 9.9 Å apart. There, at one mean-value k-point, away from Γ, VASP relaxed 16 defect structures with PBEsol, and then, with r²SCAN, the best at each charge that the defect held. A relaxation stops, often at its first step in the second functional, once it is predicted to gain under 4 meV more in the first or 8 meV in the second, and that gain is counted. One that runs out of steps may have up to 50 meV left. The size correction (after Kumagai and Oba) uses a static permittivity of 10.3 to 10.7 by axis. Of two sites it is on the one that is lowest at a charge of 0, by 0.04 eV in PBEsol. Its other charges were started only there, and on another site its levels may differ.", "Aligned by the mean electrostatic potential, HSE06's valence-band top lies 0.26 eV below r²SCAN's, and its conduction-band bottom 0.09 eV above r²SCAN's, whose gap is 1.25 eV with the supercell's settings. Unless it is said below, a deep level stays put while those edges move, so its depth changes by that edge's shift.", "The defect is neutral at every Fermi level, with no level in the gap.", "At a charge of 0, it has 2 Be at 2.19 Å and 2 Si at 2.27 Å, where As had 2 Be at 2.25 Å and 2 Si at 2.35 Å.", "These energies put the crystal 4 meV per atom above its competing phases of other formulas, which is within the functional's error, so it is taken as level with them, which narrows the chemical potentials' range or fixes them."]}, "run_times": {"this_property": ["Our DFT code, r²SCAN single point (8 atoms, 60 k-points): 9 s on 4 vCPUs (AMD EPYC).", "Our DFT code, HSE06 single point with band energies, 2 runs (8 atoms, 5×5×5 k-mesh, bands at 1 k-point): 63 to 67 s each on 16 vCPUs (AMD EPYC).", "Our DFT code, r²SCAN single point with band energies (8 atoms, 128 k-points, bands at 4 k-points): 13 s on 4 vCPUs (AMD EPYC).", "Our DFT code, r²SCAN DFPT Γ-point phonons, permittivity and Born charges with their ground state (8 atoms, 147 k-points, 9×9×9 k-mesh for the density and further k-points of its own for the field's response): 96 s on 16 vCPUs (AMD EPYC).", "pydefect, finite-size charge corrections, 12 runs: 2 to 3 s each on 4 vCPUs, summing to 32 s.", "Its runs, timed or not, include those on the perfect crystal, and any on an element, but not those behind its hull of competing phases."]}}